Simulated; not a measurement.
{"formula": "EuB6", "space_group": "Pm-3m", "property": "relaxed structure and ground state", "method": {"name": "B3LYP", "program": "dft", "in_general": "The crystal is relaxed with density functional theory in a plane-wave PAW code, using B3LYP, a hybrid functional that was fitted to molecules, with a fifth of exact exchange, with spin. DFT starts from a learned potential's guess (PET-MAD or PET-OMat) where that lies near the starting structure, and from the starting structure too where the guess goes far. A few collinear magnetic orders are tried wherever a moment survives, and the relaxation keeps the starting symmetry unless such an order lowers it. All this is at 0 K, for perfectly ordered crystals, without zero-point energy, spin–orbit coupling, a Hubbard U or long-range dispersion forces. Here r²SCAN relaxes each crystal first and searches its magnetic orders. B3LYP then relaxes it again on a coarser k-mesh, and its energy is corrected to the usual mesh by the change that r²SCAN shows between the two. In HSE06, where we tested it, that leaves an error of about 2 meV per atom in an insulator, and up to 20 in a metal. Where both functionals give a crystal no moments and a gap of over 0.15 eV, and r²SCAN shows that the coarser mesh displaces its structure, that is corrected in the same way."}, "notes": ["Eu's 4f electrons are in the valence. Functionals often place such levels poorly, and we haven't tested B3LYP on them."], "caution": "Some of these results are doubtful; see the notes after them.", "structure": {"cell": {"a": 4.186}, "sites": [["Eu", "1a", 0, 0, 0], ["B", "6f", 0.2035, 0.5, 0.5]], "relaxed_in": "B3LYP", "starting_structure": "a measured one from the Crystallography Open Database", "before_relaxation": {"space_group": "Pm-3m", "cell": {"a": 4.19}, "sites": [["Eu", "1a", 0, 0, 0], ["B", "6f", 0.2043, 0.5, 0.5]]}}, "values": {"volume_Å3_per_atom": 10.48, "density_g_per_cm3": 4.91, "formation_energy_eV_per_atom": -0.524, "band_gap_eV": 0.0, "magnetic_order": "ferromagnetic", "net_spin_moment_μB_per_formula_unit": 7.0, "largest_atomic_spin_moment_μB": 6.87}, "measured": ["Measured at an unlisted temperature: a = 4.190 Å (Tarascon et al., Solid State Communications, 1981; COD 1008905). The relaxed volume is 0.3% smaller. In the measured cell, the relaxed fractional coordinates put every atom within 0.01 Å of its measured place."], "notes_on_the_results": {"notes": ["Relaxed EuB₆: space group Pm-3m, 7 atoms in the primitive cell, 10.48 Å³ per atom, 4.91 g/cm³", "Neighbours: Eu has 24 B at 3.08 Å. B has 5 B (1 at 1.70 and 4 at 1.76 Å) and 4 Eu at 3.08 Å.", "Formation energy: −0.524 eV per atom, from distorted bcc Eu (space group Cmme, antiferromagnetic in the lowest state that our search found in B3LYP) and α-rhombohedral B (space group R-3m).", "Magnetism: ferromagnetic, with a net moment of 7.00 μB per formula unit (μ₀M = 1.112 T). The moments within atomic spheres, whose radii are about 0.4 of each atom's shortest bond and so grow with it, are Eu 6.87 μB. r²SCAN searched the magnetic orders from four collinear starts, and its best with opposed spins was then relaxed in B3LYP too. In B3LYP that lies 3.6 meV per Eu above parallel spins. In r²SCAN itself, the best order with opposed spins lies 3.8 meV per Eu above parallel spins.", "B3LYP began from r²SCAN's result, and ran on a coarser k-mesh. r²SCAN makes this crystal a metal, unlike B3LYP, so it can't correct the energy for that mesh, which may leave it off by a few meV per atom.", "r²SCAN had relaxed the crystal to 10.23 Å³ per atom.", "Band gap (B3LYP): none, or under 0.05 eV. The band edges aren't followed once the gap has closed, so how far the bands overlap or have crossed is unknown."]}, "run_times": {"this_calculation": ["r²SCAN single point, 10 runs (spin-polarised): from 2 s (7 atoms, 128 k-points) to 16 s (14 atoms, 128 k-points) on 4 vCPUs (AMD EPYC), summing to 87 s.", "r²SCAN single point, 2 runs (14 atoms, spin-polarised): 13 s (588 k-points) and 23 s (686 k-points) on 16 vCPUs.", "r²SCAN relaxation (7 atoms, 9×9×9 k-mesh, spin-polarised, 5 steps): 14 s on 4 vCPUs (AMD EPYC).", "B3LYP single point, 6 runs (spin-polarised): from 13 s (7 atoms, 256 k-points) to 1.8 min (14 atoms, 128 k-points) on 16 vCPUs (AMD EPYC), summing to 5.2 min.", "PBEsol+U single point, 6 runs (spin-polarised): from 1 s (7 atoms, 32 k-points) to 3 s (14 atoms, 16 k-points) on 4 vCPUs (AMD EPYC), summing to 10 s.", "PBEsol+U search for the lowest filling of the orbitals, 3 runs (spin-polarised, light settings): from 2 s (7 atoms, 32 k-points) to 4 s (14 atoms, 16 k-points) on 4 vCPUs (AMD EPYC), summing to 8 s.", "B3LYP relaxation, 2 runs (spin-polarised): 90 s (7 atoms, 256 k-points, 5 steps) and 7.2 min (14 atoms, 128 k-points, 6 steps) on 16 vCPUs.", "r²SCAN single point with band energies (7 atoms, 1,372 k-points, bands at 118 k-points, spin-polarised): 10 s on 4 vCPUs (AMD EPYC).", "B3LYP single point with band energies, 3 runs (7 atoms, 256 k-points, bands at 6 k-points, spin-polarised): 50 s to 5.0 min each on 16 vCPUs (AMD EPYC), summing to 7.0 min.", "Together these used 5.9 vCPU-hours."]}}